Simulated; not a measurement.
{"formula": "ScHCl2", "space_group": "P6_3/mmc", "property": "electric field gradients and quadrupole couplings", "method": {"name": "r²SCAN+rVV10", "program": "dft", "known_error": "In our tests on 74 crystals, 83 quadrupole couplings of various elements lay typically 10% from the measured ones, and within 25% four times in five, though small ones can be far off."}, "notes": ["The gradients are for atoms at rest. Vzz is the tensor's principal value of largest size. A coupling is the size of eQVzz/h, for the isotope's tabulated quadrupole moment Q (Stone, IAEA, INDC(NDS)-0833, 2021).", "Our tests had no ²H.", "The remaining notes are on the crystal's structure and ground state.", "The gap of a halide in r²SCAN+rVV10 is typically 25 to 35% too narrow, by our tests."], "structure": {"cell": {"a": 3.464, "c": 12.882}, "sites": [["Sc", "2b", 0, 0, 0.25], ["H", "2c", "1/3", "2/3", 0.25], ["Cl", "4f", "1/3", "2/3", 0.6184]], "relaxed_in": "r²SCAN+rVV10", "starting_structure": "a calculated one from the Open Quantum Materials Database"}, "values": {"sites": {"Sc": {"Vzz_1e21_V_per_m2": 2.19, "asymmetry": 0.0, "isotope": "45Sc", "quadrupole_coupling_size_MHz": 11.7, "highest_NQR_line_MHz": 2.5}, "H": {"Vzz_1e21_V_per_m2": -0.62, "asymmetry": 0.0, "isotope": "2H", "quadrupole_coupling_size_MHz": 0.043, "highest_NQR_line_MHz": 0.032}, "Cl": {"Vzz_1e21_V_per_m2": 1.65, "asymmetry": 0.0, "Vzz_axis": "along c", "isotope": "35Cl", "quadrupole_coupling_size_MHz": 3.26, "highest_NQR_line_MHz": 1.63}}}, "ground_state": {"method": "r²SCAN+rVV10", "program": "dft", "energy_above_hull_meV_per_atom": 0, "magnetic_order": "none"}, "notes_on_the_results": {"notes": ["By Löwdin's projections, Cl's p orbital along the axis of Vzz holds 1.79 electrons, and the two across it 1.81 each on average. These counts move charge from anions to cations, so they compare only between sites with like neighbours, and to about 0.03 electron. In our tests an imbalance of under 0.2 electron followed the gradient poorly."]}, "run_times": {"this_property": ["r²SCAN+rVV10 single point with electric field gradients (8 atoms, 363 k-points): 9 s on 4 vCPUs (Intel Xeon).", "r²SCAN+rVV10 single point (8 atoms, 363 k-points): 9 s on 4 vCPUs (Intel Xeon).", "Together these used 72 vCPU-seconds."]}}